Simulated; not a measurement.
{"formula": "La2Pd4GeSi3", "space_group": "P-4m2", "property": "relaxed structure and formation energy", "method": {"name": "r²SCAN", "program": "dft", "known_error": "On alloys and other crystals with few anions or none in our tests, it missed measured formation enthalpies by 0.05 eV per atom and volumes by 1.5% on average. Its competing phases and elements may have used any of our builds. Put on one zero, their energies agreed within 0.13 meV per atom in nine of ten, but about one magnetic run in fifty ended in another state."}, "notes": ["A learned potential took the relaxation's first steps, and DFT finished it. No distortion of lower symmetry was looked for, except any that an order of spins or orbitals brings, so the crystal may be unstable against one.", "The hull is built from a list of measured and predicted phases of these elements, in the same method. Most of those were relaxed by a learned potential and then loosely by DFT, which in a few left the potential's cell as it was.", "In our tests the cohesive energies of 22 transition metals missed by 0.4 eV per atom on average, and a compound carries its elements' errors in proportion.", "The states at the Fermi level are averaged over about 0.1 eV.", "A label such as Pd1 counts that element's sites, in the structure's order.", "Our list of phases has no other structure of this formula, so none was compared."], "structure": {"cell": {"a": 4.334, "c": 9.934}, "sites": [["La", "2g", 0, 0.5, 0.2543], ["Pd", "1a", 0, 0, 0], ["Pd", "1b", 0.5, 0.5, 0], ["Pd", "2g", 0, 0.5, 0.6273], ["Ge", "1c", 0.5, 0.5, 0.5], ["Si", "1d", 0, 0, 0.5], ["Si", "2g", 0, 0.5, 0.8754]], "relaxed_in": "r²SCAN", "before_relaxation": {"source": "a calculated one from the Alexandria database", "space_group": "P-4m2", "cell": {"a": 4.34, "c": 10.019}, "sites": [["La", "2g", 0, 0.5, 0.2533], ["Pd", "1a", 0, 0, 0], ["Pd", "1b", 0.5, 0.5, 0], ["Pd", "2g", 0, 0.5, 0.6292], ["Ge", "1c", 0.5, 0.5, 0.5], ["Si", "1d", 0, 0, 0.5], ["Si", "2g", 0, 0.5, 0.875]]}}, "values": {"formation_energy_eV_per_atom": -0.918, "energy_above_hull_meV_per_atom": 23, "cohesive_energy_eV_per_atom": 5.13, "band_gap_eV": 0.0, "states_at_fermi_level_per_eV_per_atom": 0.51, "unenhanced_sommerfeld_coefficient_mJ_per_K2_per_mol_of_atoms": 1.2, "density_g_per_cm3": 7.66, "volume_Å3_per_atom": 18.66, "magnetic_order": "none", "dimensions_of_bonding": 3, "is_polar": false, "nearest_neighbours_Å": {"Pd–Si": 2.46, "Pd–Ge": 2.51, "La–Ge": 3.26}, "neighbours": {"La": "2 Ge at 3.26 Å, 6 Si (2 at 3.26 and 4 at 3.32 Å) and 8 Pd (4 at 3.28 and 4 at 3.33 Å) [1 more Si at 3.76 Å]", "Pd1 and Pd2": "4 Si at 2.50 Å, 4 Pd at 3.06 Å and 4 La at 3.33 Å", "Pd3": "3 Si (1 at 2.46 and 2 at 2.51 Å), 2 Ge at 2.51 Å and 4 La at 3.28 Å", "Ge": "4 Pd at 2.51 Å, 4 Si at 3.06 Å and 4 La at 3.26 Å", "Si1": "4 Pd at 2.51 Å, 4 Ge at 3.06 Å and 4 La at 3.26 Å", "Si2": "5 Pd (1 at 2.46 and 4 at 2.50 Å) and 4 La at 3.32 Å [1 more La at 3.76 Å]"}, "shortest_distances_of_other_pairs_Å": {"Si–Si": 3.94}, "lowest_mixture_of_other_formulas": [{"formula": "LaPd2Si2", "space_group": "I4/mmm", "share_of_atoms": 0.5, "formation_energy_eV_per_atom": -0.958, "structure_is_from": "the Materials Project"}, {"formula": "LaPd2GeSi", "space_group": "I4mm", "share_of_atoms": 0.5, "formation_energy_eV_per_atom": -0.924, "structure_is_by_analogy": true}], "energy_above_that_mixture_meV_per_atom": 23}, "notes_on_the_results": {"notes": ["The formation energy is relative to double hcp La, fcc Pd (ferromagnetic in r²SCAN, unlike the real metal; the moments lower that metal by about 10 meV per Pd atom), diamond Ge and diamond Si.", "No lower state came from starting with parallel or opposed spins."]}, "run_times": {"relaxation_and_ground_state": ["The learned potential PET-MAD, first guess at the structure, which DFT may not use (10 atoms): 12 s on 4 vCPUs (AMD EPYC).", "r²SCAN single point, 9 runs (10 atoms): from 13 s (196 k-points, light settings) to 25 s (486 k-points) on 4 vCPUs (AMD EPYC), summing to 2.8 min.", "r²SCAN single point, 3 runs (20 atoms, spin-polarised, light settings): from 18 s (98 k-points) to 30 s (128 k-points) on 16 vCPUs (AMD EPYC), summing to 69 s.", "r²SCAN relaxation (10 atoms, 196 k-points, 4 steps): 22 s on 4 vCPUs (AMD EPYC).", "r²SCAN single point with band energies (10 atoms, 256 k-points, bands at 126 k-points): 18 s on 16 vCPUs (AMD EPYC).", "Together these used 37 vCPU-minutes."]}}